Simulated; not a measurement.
{"formula": "La2PdSi", "space_group": "Amm2", "property": "relaxed structure and formation energy", "method": {"name": "r²SCAN", "program": "dft", "known_error": "On alloys and other crystals with few anions or none in our tests, it missed measured formation enthalpies by 0.05 eV per atom and volumes by 1.5% on average. Its competing phases and elements may have used any of our builds. Put on one zero, their energies agreed within 0.13 meV per atom in nine of ten, but about one magnetic run in fifty ended in another state."}, "notes": ["A learned potential took the relaxation's first steps, and DFT finished it. No distortion of lower symmetry was looked for, except any that an order of spins or orbitals brings, so the crystal may be unstable against one.", "The hull is built from a list of measured and predicted phases of these elements, in the same method. Most of those were relaxed by a learned potential and then loosely by DFT, which in a few left the potential's cell as it was.", "In our tests the cohesive energies of 22 transition metals missed by 0.4 eV per atom on average, and a compound carries its elements' errors in proportion.", "The states at the Fermi level are averaged over about 0.1 eV.", "A label such as La1 counts that element's sites, in the structure's order.", "The formation energy is relative to double hcp La, fcc Pd (ferromagnetic in r²SCAN, unlike the real metal; the moments lower that metal by about 10 meV per Pd atom) and diamond Si."], "caution": "Some of these results are doubtful; see the notes after them.", "structure": {"cell": {"a": 4.377, "b": 4.259, "c": 11.287}, "sites": [["La", "2a", 0, 0, 0], ["La", "2b", 0.5, 0, 0.2743], ["Pd", "2a", 0, 0, 0.7064], ["Si", "2b", 0.5, 0, 0.566]], "relaxed_in": "r²SCAN", "before_relaxation": {"source": "a calculated one from the Alexandria database", "space_group": "Amm2", "cell": {"a": 4.361, "b": 4.298, "c": 11.123}, "sites": [["La", "2a", 0, 0, 0], ["La", "2b", 0.5, 0, 0.2789], ["Pd", "2a", 0, 0, 0.7068], ["Si", "2b", 0.5, 0, 0.5684]]}}, "values": {"formation_energy_eV_per_atom": -0.812, "energy_above_hull_meV_per_atom": 25, "cohesive_energy_eV_per_atom": 4.97, "band_gap_eV": 0.0, "states_at_fermi_level_per_eV_per_atom": 0.48, "unenhanced_sommerfeld_coefficient_mJ_per_K2_per_mol_of_atoms": 1.14, "density_g_per_cm3": 6.51, "volume_Å3_per_atom": 26.3, "magnetic_order": "none", "dimensions_of_bonding": 3, "is_polar": true, "nearest_neighbours_Å": {"Pd–Si": 2.7, "La–Si": 3.14, "La–Pd": 3.15}, "neighbours": {"La1": "4 Si at 3.14 Å, 3 Pd (2 at 3.16 and 1 at 3.31 Å) and 6 La (2 at 3.79 and 4 at 3.98 Å)", "La2": "4 Pd at 3.15 Å, 3 Si (2 at 3.17 and 1 at 3.29 Å) and 6 La (2 at 3.79 and 4 at 3.98 Å)", "Pd": "2 Si at 2.70 Å (108° apart) and 7 La (4 at 3.15, 2 at 3.16 and 1 at 3.31 Å)", "Si": "2 Pd at 2.70 Å (108° apart) and 7 La (4 at 3.14, 2 at 3.17 and 1 at 3.29 Å)"}, "lowest_mixture_of_other_formulas": [{"formula": "La4Si3", "space_group": "I-43d", "share_of_atoms": 0.438, "formation_energy_eV_per_atom": -0.762, "structure_is_by_analogy": true}, {"formula": "LaPd", "space_group": "Cmcm", "share_of_atoms": 0.375, "formation_energy_eV_per_atom": -0.844, "structure_is_from": "the Materials Project"}, {"formula": "LaPdSi", "space_group": "P2_1/c", "share_of_atoms": 0.188, "formation_energy_eV_per_atom": -0.994, "structure_is_from": "the Materials Project"}], "energy_above_that_mixture_meV_per_atom": 25}, "notes_on_the_results": {"notes": ["Learned potentials relaxed some other structures of this formula and put them higher, and DFT didn't calculate them, so one may still be lower.", "No lower state came from starting with parallel or opposed spins."]}, "run_times": {"relaxation_and_ground_state": ["The learned potential PET-MAD, first guess at the structure, which DFT may not use (4 atoms): 11 s on 4 vCPUs (Intel Xeon).", "r²SCAN single point, 10 runs: from 9 s (4 atoms, 288 k-points, light settings) to 36 s (8 atoms, 144 k-points, spin-polarised, light settings) on 4 vCPUs (AMD EPYC), summing to 3.5 min.", "r²SCAN relaxation (4 atoms, 420 k-points, 8 steps): 27 s on 4 vCPUs (AMD EPYC).", "r²SCAN relaxation (4 atoms, 2,112 k-points, 4 steps): 25 s on 16 vCPUs (AMD EPYC).", "r²SCAN single point with band energies (4 atoms, 480 k-points, bands at 351 k-points): 22 s on 4 vCPUs (AMD EPYC).", "Together these used 25 vCPU-minutes."]}}